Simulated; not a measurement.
{"formula": "La5MgIn4", "space_group": "P4/mmm", "property": "plasma frequency and Fermi velocity", "method": {"name": "r²SCAN", "program": "The DFT code and BoltzTraP2 26.3.1", "known_error": "In our tests on 28 metals, its plasma frequencies missed the measured ones by 13% in the median and were mostly too high, most of all in the magnets Fe and FeSn, at 1.7 and 2.6 times the measured."}, "notes": ["BoltzTraP2 interpolated the bands from 200 irreducible k-points. The sums over the Fermi surface are at 300 K, without spin–orbit coupling. The plasma frequency is Drude's, unscreened. All electrons are taken to have one mean free path λ, which isn't calculated. Correlations that make electrons heavier are left out.", "These are the figures of the magnetic order that is given, and can change much with that order."], "caution": "The crystal's structure or ground state is in some doubt; see the notes after the results.", "values": {"plasma_frequency_eV": 2.57, "rms_fermi_velocity_1e5_m_per_s": 3.24, "resistivity_times_mean_free_path_1e-16_ohm_m2": 29.8, "lowest_plasma_frequency_eV": 1.97, "highest_plasma_frequency_eV": 2.82, "resistivity_times_mean_free_path_along_best_axis_1e-16_ohm_m2": 25.2, "resistivity_times_mean_free_path_along_worst_axis_1e-16_ohm_m2": 47.2, "spin_polarisation_of_current_percent": 4}, "structure": {"cell": {"a": 3.959, "c": 19.907}, "sites": [["La", "1a", 0, 0, 0], ["La", "2g", 0, 0, 0.1995], ["La", "2g", 0, 0, 0.3983], ["Mg", "1d", 0.5, 0.5, 0.5], ["In", "2h", 0.5, 0.5, 0.0995], ["In", "2h", 0.5, 0.5, 0.302]], "relaxed_in": "r²SCAN", "starting_structure": "a calculated one from the Alexandria database"}, "ground_state": {"method": "r²SCAN", "program": "dft", "energy_above_hull_meV_per_atom": 43, "magnetic_order": "ferromagnetic", "kind_of_order_is_decided_in_this_method": false}, "notes_on_the_results": {"notes": ["The plasma frequency is 2.82 eV in the ab plane and 1.97 along c, with a root mean square of 2.57.", "The resistivity times λ is 25.2 × 10⁻¹⁶ Ω m² in the ab plane and 47.2 along c, with a harmonic mean of 29.8.", "The mean plasma frequency is 1.85 eV for the majority spin and 1.78 eV for the minority spin, which add in squares. In these sums the two spins have 0.31 and 0.44 states per eV and atom, with root-mean-square velocities of 3.63 and 2.94 × 10⁵ m/s. With one relaxation time, the current's spin polarisation is 4%, in favour of the majority spin.", "The remaining notes are on the crystal's structure and ground state.", "The magnetic order is undecided, since the lowest states are too close to rank with confidence. DFT often gives a metal weak moments that the real one lacks, so this one's may not be real."]}, "run_times": {"this_property": ["r²SCAN single point with band energies, 5 runs (10 atoms, 324 k-points, spin-polarised): from 32 s (bands at 44 k-points) to 58 s (bands at 320 k-points) on 16 vCPUs (AMD EPYC), summing to 3.6 min.", "BoltzTraP2, band interpolation and Boltzmann transport, 3 runs (10 atoms): from 5 s (24 bands, 44 irreducible k-points) to 7 s (24 bands, 200 irreducible k-points) on 4 vCPUs (Intel Xeon), summing to 19 s.", "Together these used 59 vCPU-minutes."]}}